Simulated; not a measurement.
{"formula": "DyNbO4", "space_group": "I4_1/a", "property": "point defect", "of": {"defect": "V on Nb's site"}, "method": {"name": "HSE06 supercell at one k-point, with the atoms held where r²SCAN left them after a search in PBEsol, and corrected for its size", "program": "VASP 6.6.1, with our DFT code for the band gap and the permittivities, and pydefect 0.10.1 for the correction", "known_error": "Twelve levels of V to Ni in five semiconductors, none an oxide or halide, lay 0.2 eV too near the valence band on average and up to 0.75."}, "notes": ["Charges from +4 to −2 were calculated, in a supercell of 60 atoms whose images lie 9.9 Å apart. There, at one mean-value k-point, away from Γ, VASP relaxed 33 defect structures with PBEsol, and then, with r²SCAN, the best at each charge that the defect held. A relaxation stops, often at its first step in the second functional, once it is predicted to gain under 4 meV more in the first or 8 meV in the second, and that gain is counted. One that runs out of steps may have up to 50 meV left. The size correction (after Kumagai and Oba) uses a static permittivity of 14 to 21 by axis.", "Where V has a partly filled d or f shell, its levels are less sure, since its structures and spins come from semilocal functionals, and a hybrid too can misplace such a shell.", "An electron that might trap itself beside it wasn't sought. This V has no valence electron left to give once the defect's charge is 0, so at +2 the further holes are on the host's atoms. Only the nearest neighbours are listed, so longer bonds may be left out.", "The remaining notes are on the crystal's structure and ground state.", "Dy is calculated as trivalent, with its 4f electrons held in the core, so their moment and levels are left out. Its PAW file is pslibrary's, regenerated with an added f projector that was set by agreement with VASP.", "The gap in r²SCAN is usually too narrow, but the 4f levels that are left out, above all Pr's and Tb's, can really lie inside a wide gap, and make the real one narrower still."], "caution": "Some of these results are doubtful; see the notes after them.", "values": {"host_band_gap_eV": 5.46, "stable_charges": [2, 0, -1, -2], "further_charges_may_be_stable": true, "transition_levels": [{"charges": "+2/0", "above_valence_band_eV": 0.8, "below_conduction_band_eV": 4.65}, {"charges": "0/-1", "above_valence_band_eV": 3.37, "below_conduction_band_eV": 2.08}, {"charges": "-1/-2", "above_valence_band_eV": 3.77, "below_conduction_band_eV": 1.69}]}, "structure": {"origin_choice": 2, "cell": {"a": 5.191, "c": 10.965}, "sites": [["Dy", "4a", 0, 0.25, 0.125], ["Nb", "4b", 0, 0.25, 0.625], ["O", "16f", 0.1778, 0.0003, 0.2852]], "relaxed_in": "r²SCAN", "starting_structure": "a calculated one from the Materials Project"}, "ground_state": {"method": "r²SCAN", "program": "our DFT code", "energy_above_hull_meV_per_atom": 0, "magnetic_order_without_4f_moments": "none"}, "notes_on_the_results": {"notes": ["VASP then ran HSE06 on eight of the defect's structures and on the perfect cell, with the atoms held. Those are the states that were stable in r²SCAN or might become so, with any other spin that lay lowest in PBEsol but that neither of the two could hold, and the hybrid hasn't tested any other charge. The valence-band top is the perfect cell's highest level, moved by r²SCAN's step from its k-point to the true top, and the gap of 5.5 eV is HSE06's by our DFT code. The 4f electrons of Dy are held in the core, so any band edge, level or trapping that they would bring is left out.", "A charge of +3 isn't counted, since in r²SCAN the last carrier at +3 lies on the host, and is repelled by the defect.", "As the Fermi level rises through the gap, the defect's charge seems to go from +3 to +2, then 0, then −1, then −2. (+3/+2) isn't settled, and came out 0.60 eV above the valence-band top and 4.85 eV below the conduction-band bottom. (+2/0) lies 0.80 eV above the valence-band top and 4.65 eV below the conduction-band bottom. It takes more than one electron at once (negative U), and there the charge +1 lies 0.47 eV higher. (0/−1) lies 3.37 eV above the valence-band top and 2.08 eV below the conduction-band bottom. (−1/−2) lies 3.77 eV above the valence-band top and 1.69 eV below the conduction-band bottom.", "Counting from the valence-band top, the study from r²SCAN's energies, in the same gap, has (+3/+2) at 0.58 eV; (+2/0) at 0.70 eV; (0/−1) at 3.84 eV; (−1/−2) at 4.07 eV. Not all of that study's levels are settled.", "At a charge of 0, it has 4 O at 1.75 Å, where Nb had 4 O at 1.87 Å. At a charge of −1, with one unpaired electron and 94% of the atoms' spin on one V, it has 4 O at 1.83 Å, where Nb had 4 O at 1.87 Å. At a charge of −2, with two unpaired electrons and 97% of the atoms' spin on one V, it has 4 O at 1.94 Å, where Nb had 4 O at 1.87 Å. At a charge of +2, it has 5 O at 1.71 to 2.06 Å, where Nb had 4 O at 1.87 Å, and lies 0.6 Å off the site, and one O atom has moved 1.1 Å off its site, and two O have formed a bond of 1.50 Å. At a charge of +3, with one unpaired electron and 84% of the atoms' spin on two O, it has 4 O at 1.70 to 1.86 Å, where Nb had 4 O at 1.87 Å (of which 1 O is now 2.23 Å away), and lies 0.8 Å off the site, and one O atom has moved 1.2 Å off its site, and two O have formed a bond of 1.37 Å.", "At a charge of +3, HSE06 leaves a force of 2.1 eV/Å, net of any in the perfect cell, on an atom, so that state might gain up to some tenths of an eV by relaxing.", "In the study in r²SCAN, but for the move of the valence-band top to HSE06's, the last hole at a charge of +2 is bound hardly more deeply, if at all, than one that traps itself in the perfect crystal, which gains 0.39 eV with its self-interaction avoided. So it may belong or pass to the host, and that charge may not be stable. In such a compound of Nb, HSE06's gap may be too wide as well as too narrow, and the levels' depths err with it.", "Another form of this crystal is 3 meV per atom lower, so this one may be unstable to a distortion that this supercell can't hold."]}, "run_times": {"this_property": ["Our DFT code, r²SCAN single point (12 atoms, 75 k-points): 5 s on 4 vCPUs (Intel Xeon).", "Our DFT code, HSE06 single point with band energies (12 atoms, 32 k-points, bands at 3 k-points): 28 s on 16 vCPUs (AMD EPYC).", "Our DFT code, r²SCAN single point with band energies (12 atoms, 128 k-points, bands at 4 k-points): 5 s on 4 vCPUs (Intel Xeon).", "Our DFT code, r²SCAN DFPT Γ-point phonons, permittivity and Born charges with their ground state (12 atoms, 75 k-points): 5.8 min on 4 vCPUs (Intel Xeon 6975P-C).", "pydefect, finite-size charge corrections, 46 runs: 2 to 5 s each on 4 vCPUs (AMD EPYC), summing to 2.0 min.", "Its runs, timed or not, include those on the perfect crystal, and the semilocal search for the defect's structures."]}}